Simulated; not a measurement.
{"series": "Al(dmap)(CH3)* → Al(CH3)* + dmap* (dmap is 1-dimethylamino-2-propoxide, C5H12NO), on the clean faces of conductors", "what_changes": "the face", "about": "These values are gathered from the members' own records, and the series may have further members that aren't given here. A pair of members is compared in the methods that have both. The methods disagree on it if two put it in opposite orders, each by more than any stated margin, and it's otherwise too close to tell if one is within that margin. Signs are counted likewise. A percentage is null where the mean size is within the margin. Agreement between methods doesn't show that they're right.", "quantities": [{"quantity": "the reaction's energy, in eV", "methods_and_checks": ["Plane-wave PAW DFT. rev-vdW-DF2 made the structures and vibrations, from starts that learned potentials proposed, and r²SCAN+rVV10, optB88-vdW and RPBE are single points on those structures. optB88-vdW is close kin to rev-vdW-DF2, so their agreement shows little, and RPBE has no dispersion, so it binds large fragments too weakly. A star marks what is adsorbed. Each fragment is alone in its cell on a clean face, where a film that grows is crowded and rough. Energies are electronic, with no zero-point energy unless they say so. Against 9 binding energies of H, O and small molecules on Ru, Rh and Ir, derived from measurements, the mean absolute error was 0.33 eV (29% of the mean size) in rev-vdW-DF2, 0.49 (43%) in r²SCAN+rVV10, 0.33 (29%) in optB88-vdW and 0.29 (25%) in RPBE. In rev-vdW-DF2, all of them were too strong. RPBE's error is mostly that of NH₃ and two alkanes, which it binds too weakly or not at all. In rev-vdW-DF2, 7 differences between them of over 0.2 eV (0.61 on average) were 25% off, and 100% had the right sign. So rev-vdW-DF2 missed our pass mark (0.2 eV and 25%, with differences under 50% off and 85% right in sign). Trends between faces are barely tested. No measured case had a halogen, a precursor or a large ligand, or was on Mo or a compound. In all 26 whole reactions that were checked against tabulated enthalpies (of metal halides, carbonyls and RuO₄), all four methods put the way from the gaseous precursor to the film too far uphill, by a mean 1.6 to 1.9 eV a molecule (47% to 57% of the mean size). Their spread doesn't show this error, and how it's shared among the steps is unknown."], "members": [{"member": "Cu(111)", "rev-vdW-DF2": 1.04, "r²SCAN+rVV10": 0.84, "optB88-vdW": 1.11, "RPBE": 1.33}, {"member": "Ni(111)", "rev-vdW-DF2": 0.32, "r²SCAN+rVV10": 0.1, "optB88-vdW": 0.4, "RPBE": 0.66}, {"member": "NiAl(100)", "r²SCAN+rVV10": -0.56, "optB88-vdW": -0.49, "RPBE": -0.56}, {"member": "NiAl(110)", "rev-vdW-DF2": 0.76, "r²SCAN+rVV10": 0.78, "optB88-vdW": 0.8, "RPBE": 0.86}, {"member": "Ni₂Al₃(10-11)", "rev-vdW-DF2": -0.21, "r²SCAN+rVV10": -0.22, "optB88-vdW": -0.17, "RPBE": -0.26}, {"member": "η₂-CuAl(001)", "rev-vdW-DF2": 0.34, "r²SCAN+rVV10": 0.59, "optB88-vdW": 0.33, "RPBE": 0.3}, {"member": "θ-CuAl₂(001)", "rev-vdW-DF2": 0.22, "r²SCAN+rVV10": 0.01, "optB88-vdW": 0.31, "RPBE": 0.35}, {"member": "θ-CuAl₂(101)", "rev-vdW-DF2": 0.49, "r²SCAN+rVV10": 0.63, "optB88-vdW": 0.55, "RPBE": 0.54}]}, {"quantity": "the barrier, as the rise from the reactants to the highest of them, the top and the products, in eV", "methods_and_checks": ["Plane-wave PAW DFT. rev-vdW-DF2 made the structures and vibrations, from starts that learned potentials proposed, and r²SCAN+rVV10, optB88-vdW and RPBE are single points on those structures. optB88-vdW is close kin to rev-vdW-DF2, so their agreement shows little, and RPBE has no dispersion, so it binds large fragments too weakly. A star marks what is adsorbed. Each fragment is alone in its cell on a clean face, where a film that grows is crowded and rough. Energies are electronic, with no zero-point energy unless they say so. Against 15 barriers of small molecules on Ru, Rh, Ir and NiAl, derived from measurements (three are those of functionals that match molecular beams, one of them RPBE), the mean absolute error was 0.41 eV (46% of the mean size) in rev-vdW-DF2, 0.50 (55%) in r²SCAN+rVV10, 0.35 (39%) in optB88-vdW and 0.16 (18%) in RPBE. On average rev-vdW-DF2 put the 7 from the gas 0.56 eV (77%) too low, the 5 splittings on the surface 0.29 eV (31%) too low and the 3 recombinations 0.28 eV (22%) too high. In rev-vdW-DF2, 29 differences between them of over 0.2 eV (0.87 on average) were 58% off, and 86% had the right sign. So rev-vdW-DF2 missed our pass mark (0.2 eV and 25%, with differences under 50% off and 85% right in sign). RPBE met it. Trends between faces are barely tested. No measured case had a halogen, a precursor or a large ligand, or was on Mo or a silicide. In all 26 whole reactions that were checked against tabulated enthalpies (of metal halides, carbonyls and RuO₄), all four methods put the way from the gaseous precursor to the film too far uphill, by a mean 1.6 to 1.9 eV a molecule (47% to 57% of the mean size). Their spread doesn't show this error, and how it's shared among the steps is unknown."], "members": [{"member": "Cu(111)", "note": "On a rigid slab the saddle has no imaginary mode, so its lowest one is left out of the rates.", "rev-vdW-DF2": 1.53, "r²SCAN+rVV10": 1.42, "optB88-vdW": 1.57, "RPBE": 1.95}, {"member": "Ni(111)", "rev-vdW-DF2": 0.83, "r²SCAN+rVV10": 0.58, "optB88-vdW": 0.88, "RPBE": 1.35}, {"member": "NiAl(100)", "r²SCAN+rVV10": 0.64, "RPBE": 0.59}, {"member": "NiAl(110)", "note": "In DFT a rough band between a minimum of the reactants and one of the products showed no saddle above both, so the top is the highest minimum on it.", "rev-vdW-DF2": 0.91, "r²SCAN+rVV10": 1.02, "optB88-vdW": 0.89, "RPBE": 0.99}, {"member": "Ni₂Al₃(10-11)", "note": "The reactants are still whole on both sides of this saddle, so it only changes how they're bound.", "rev-vdW-DF2": 0.94, "r²SCAN+rVV10": 1.03, "optB88-vdW": 0.98, "RPBE": 0.99}, {"member": "η₂-CuAl(001)", "rev-vdW-DF2": 0.88, "r²SCAN+rVV10": 1.11, "optB88-vdW": 0.85, "RPBE": 0.87}, {"member": "θ-CuAl₂(001)", "note": "The top moves an atom of the slab by 1.27 Å, so it doesn't simply lie on the face as that was cut.", "rev-vdW-DF2": 0.88, "r²SCAN+rVV10": 0.82, "optB88-vdW": 0.89, "RPBE": 0.94}, {"member": "θ-CuAl₂(101)", "rev-vdW-DF2": 1.4, "r²SCAN+rVV10": 1.51, "optB88-vdW": 1.42, "RPBE": 1.26}]}]}